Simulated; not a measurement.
{"formula": "Mg30CoMnO32", "space_group": "P4/mmm", "property": "band gap", "method": {"name": "HSE06, without phonons or spin–orbit coupling", "program": "dft", "known_error": "In our tests on 44 magnetic insulators of 3d metals, HSE06 missed the measured gap, mostly an edge of absorption, by 0.7 eV on average, and was usually too wide."}, "notes": ["Whether the gap is direct is left open, since the calculated cell is nearly 32 copies of a smaller one, whose bands it folds together.", "Excitations within a partly filled d shell can absorb light far below this gap.", "The remaining notes are on the crystal's structure and ground state.", "r²SCAN+U can choose the wrong magnetic order, or give one to a crystal that really has none."], "caution": "The crystal's structure or ground state is in some doubt; see the notes after the results.", "values": {"band_gap_eV": 3.83, "gap_type": null, "least_direct_gap_eV": null, "sizes_of_the_largest_moments_within_atomic_spheres_μB": {"Mn": 4.18, "Co": 2.59}}, "structure": {"cell": {"a": 8.432, "c": 8.429}, "sites": [["Mg", "1a", 0, 0, 0], ["Mg", "1b", 0, 0, 0.5], ["Mg", "2e", 0, 0.5, 0.5], ["Mg", "2f", 0, 0.5, 0], ["Mg", "4j", 0.2502, 0.2502, 0], ["Mg", "4k", 0.2491, 0.2491, 0.5], ["Mg", "8s", 0.25, 0, 0.2498], ["Mg", "8t", 0.2489, 0.5, 0.2489], ["Co", "1c", 0.5, 0.5, 0], ["Mn", "1d", 0.5, 0.5, 0.5], ["O", "2g", 0, 0, 0.2499], ["O", "2h", 0.5, 0.5, 0.2461], ["O", "4i", 0, 0.5, 0.2494], ["O", "4l", 0.2495, 0, 0], ["O", "4m", 0.2491, 0, 0.5], ["O", "4n", 0.2459, 0.5, 0], ["O", "4o", 0.2436, 0.5, 0.5], ["O", "8r", 0.2504, 0.2504, 0.25]], "relaxed_in": "r²SCAN+U (U = 2.3 eV on Co and 1.7 eV on Mn)", "starting_structure": "a calculated one from the Materials Project"}, "ground_state": {"method": "r²SCAN+U", "program": "dft", "energy_above_hull_meV_per_atom": 4, "band_gap_eV": 2.58, "magnetic_order": "ferrimagnetic", "kind_of_order_is_decided_in_this_method": false}, "notes_on_the_results": {"notes": ["The remaining notes are on the crystal's structure and ground state.", "The lowest calculated mixture of competing phases rests on the fitted energy of Co, with which that metal's compounds are usually off by 0.1 eV for each of its atoms, and seldom by over 0.3. Alloys and other metal-rich compounds of Co are left out in r²SCAN+U, and one of them might lower the mixture.", "The magnetic order is undecided, since the lowest states are too close to rank with confidence."]}, "run_times": {"this_property": ["HSE06 single point with band energies (64 atoms, 12 k-points, bands at 4 k-points, spin-polarised): 8.8 min on 32 vCPUs (Intel Xeon)."]}}